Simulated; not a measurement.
{"formula": "MgF2", "space_group": "P4_2/mnm", "property": "the elastic constants, and the bulk, shear and Young's moduli, in a hybrid", "method": {"name": "small strains in a hybrid, starting from the crystal as relaxed in HSEsol", "program": "dft", "run_in": "HSEsol", "as_run": ["The DFT code strained the relaxed crystal in HSEsol. Its stresses are corrected for a coarse k-mesh by runs of r²SCAN."], "in_general": "The crystal is strained slightly along each independent direction, in the hybrid that relaxed it and its own magnetic order. Each cell's atoms are relaxed on a coarse k-mesh, and r²SCAN's change of stress on a fine one corrects for that, except in a magnetic or correlated insulator, or where a strain nearly closes r²SCAN's gap. The moduli are Hill's means at 0 K. The DFT code relaxes the crystal and each strained cell's atoms, and gives the stresses. Our own scripts combine them and fit the constants."}, "notes": ["The DFT code strained the relaxed crystal in HSEsol. Its stresses are corrected for a coarse k-mesh by runs of r²SCAN."], "structure": {"cell": {"a": 4.595, "c": 3.034}, "sites": [["Mg", "2a", 0, 0, 0], ["F", "4f", 0.3033, 0.3033, 0]], "relaxed_in": "HSEsol", "starting_structure": "a measured one from the Crystallography Open Database"}, "values": {"bulk_modulus_in_GPa": 106, "shear_modulus_in_GPa": 55, "Young's_modulus_in_GPa": 141}, "notes_on_the_results": {"notes": ["Elastic constants in GPa (atoms relaxed under strains of about 1%, x along a and y in the plane of a and b): C₁₁ = 144, C₁₂ = 95.4, C₁₃ = 66.7, C₃₃ = 211, C₄₄ = 56.5, C₆₆ = 102.", "A polycrystal, by Hill's mean: bulk modulus 106 GPa, shear modulus 55.2 GPa, Young's modulus 141 GPa, Poisson's ratio 0.28.", "Held at the hybrid's lattice and not its own, and with its atoms relaxed, r²SCAN gives a bulk modulus of 112 GPa and a shear modulus of 55.2 GPa."]}, "run_times": {"this_calculation": ["r²SCAN relaxation in a fixed cell for the elastic constants, 5 runs (6 atoms, 300 k-points): from 8 s (3 steps) to 14 s (5 steps) on 4 vCPUs (AMD EPYC), summing to 55 s.", "HSEsol relaxation in a fixed cell for the elastic constants, 4 runs (6 atoms, 54 k-points, 3 steps): 12 to 23 s each on 16 vCPUs (AMD EPYC), summing to 66 s.", "r²SCAN single point for the elastic constants, 8 runs (6 atoms): from 1 s (54 k-points) to 3 s (300 k-points) on 4 vCPUs (AMD EPYC), summing to 13 s.", "Together these used 22 vCPU-minutes."]}}